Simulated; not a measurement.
{"formula": "Zr6Cu5Al", "space_group": "Immm", "property": "orbital make-up of the electronic states", "method": {"name": "r²SCAN, with Löwdin's projections of the states", "program": "our DFT code", "known_error": "In our tests on 61 crystals, our DFT code and VASP agreed within 0.05 eV on a centre and 1 point on a share nine times in ten, but another choice of orbitals often changes a share by 10 to 60% of itself, and typically moves a centre by 0.1 eV, or by 0.3 for an early metal's d and 0.7 for a metal's p."}, "notes": ["Our DFT code projects the states on free atoms' orbitals, made orthogonal by Löwdin's method, and our own script averages over energy, so counts and shares are approximate.", "A shell's centre is the mean energy of the middle 80% of its filled states, over all its element's atoms, and its marks are the means around their 10% and 90% points. Its count includes its share of the bonds, so a formally empty shell has one too.", "Energies are from the Fermi level, and states are counted down to −12 eV, or −17 for Zr 4d and Al 3p. A shell may have gaps between its marks, so its centre is a mean and needn't be a level. Weight in a distant band can pull a mark far out, and the centre too.", "Densities of states are of both spins, and are converged to about 5%, except beside narrow peaks and in dips. Those at the Fermi level are averaged over about 0.1 eV, so beside a steep edge they take in its tail.", "The rest of the states lies in shells that aren't named, such as most elements' outer s, or in no orbital, as between the atoms. Most metals' empty p shells aren't projected on, so their neighbours' counts and shares take in part of that weight.", "The remaining notes are on the crystal's structure and ground state.", "r²SCAN can give a metal moments that are too large, or that the real one lacks, and can choose the wrong order."], "structure": {"cell": {"a": 4.626, "b": 6.606, "c": 13.908}, "sites": [["Zr", "4g", 0, 0.2401, 0], ["Zr", "8l", 0, 0.2542, 0.3284], ["Cu", "2b", 0, 0.5, 0.5], ["Cu", "4i", 0, 0, 0.1628], ["Cu", "4j", 0.5, 0, 0.3448], ["Al", "2c", 0.5, 0.5, 0]], "relaxed_in": "r²SCAN", "starting_structure": "a calculated one from the Alexandria database"}, "values": {"filled_shells": {"Zr 4d": {"electrons_per_atom": 3.2, "centre_eV": -1.99, "lower_mark_eV": -4.4, "upper_mark_eV": -0.3}, "Cu 3d": {"electrons_per_atom": 9.6, "centre_eV": -3.34, "lower_mark_eV": -3.9, "upper_mark_eV": -2.4}, "Al 3p": {"electrons_per_atom": 2.6, "centre_eV": -2.5, "lower_mark_eV": -5.0, "upper_mark_eV": -0.5}}, "states_at_the_fermi_level_per_eV_per_atom": 0.71, "mean_states_per_eV_per_atom_in_ranges_from_the_fermi_level": {"−1.5 to 0 eV": 0.79, "−0.3 to 0 eV": 0.74, "0 to 0.3 eV": 0.71, "0 to 1.5 eV": 0.76}, "shares_at_the_fermi_level_percent": {"Zr 4d": 68, "Cu 3d": 9, "Al 3p": 6, "the rest": 16}, "states_at_the_fermi_level_per_eV_per_atom_of_its_element": {"Zr 4d": 0.96, "Cu 3d": 0.16, "Al 3p": 0.54}}, "ground_state": {"method": "r²SCAN", "program": "our DFT code", "energy_above_hull_meV_per_atom": 75, "magnetic_order": "ferromagnetic"}, "repeats": [{"of": "the analysis of the shells", "report": ["Our own script projected VASP's r²SCAN states of our DFT code's structure on free atoms' orbitals, made orthogonal by Löwdin's method, so counts and shares are approximate.", "Filled states per atom, of the shells that this analysis covers, with their centre, and in brackets their mean energies around the 10% and the 90% mark: Zr 4d, 3.2 electrons at −1.99 eV (−4.39 to −0.31); Cu 3d, 9.6 electrons at −3.35 eV (−3.94 to −2.45); Al 3p, 2.5 electrons at −2.49 eV (−4.94 to −0.51).", "Energies are from the Fermi level, and states are counted down to −12 eV, or −17 for Zr 4d and Al 3p. A shell may have gaps between its marks, and a little weight in a distant band can pull either one far out."]}, {"of": "the analysis of the Fermi level", "report": ["Our own script projected VASP's r²SCAN states of our DFT code's structure on free atoms' orbitals, made orthogonal by Löwdin's method, so counts and shares are approximate.", "States at the Fermi level, per eV and per atom of each element: Zr 4d 0.972, Cu 3d 0.156 and Al 3p 0.548. So the states there are 68% Zr 4d, 9% Cu 3d, 6% Al 3p and 16% in other orbitals.", "All the states, of both spins, per eV and atom: 0.710 at the Fermi level. Below it they average 0.747 over 0.3 eV and 0.792 over 1.5 eV, and above it 0.722 and 0.757.", "Within 1.5 eV of the Fermi level, and averaged over about 0.1 eV, that density is highest (0.99) at −0.65 eV. It is lowest (0.57) at +0.65 eV."]}], "notes_on_the_results": {"notes": ["Within 1.5 eV of the Fermi level the density of states, per eV and atom and averaged over about 0.1 eV, is highest (0.99) at −0.65 eV. Within 1.5 eV of the Fermi level it is lowest (0.57) at +0.65 eV."]}, "run_times": {"this_property": ["Our DFT code, r²SCAN single point with density of states (12 atoms, 8×8×8 k-mesh, 15×15×15 k-mesh for the density of states, spin-polarised): 4.0 min on 16 vCPUs (Intel Xeon)."]}}